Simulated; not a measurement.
{"formula": "Sr2YBiO6", "space_group": "Fm-3m", "property": "band gap", "method": {"name": "HSE06, without phonons or spin–orbit coupling, but for the values that name the coupling", "program": "dft", "known_error": "In our tests on crystals other than halides to which it gave 4 to 6 eV, HSE06 missed 14 measured band gaps by 0.4 eV on average, nearly always too narrow, and 28 edges of absorption by as much, either way."}, "notes": ["The change that spin–orbit coupling makes to the gap is from HSE06 made self-consistent with it."], "structure": {"cell": {"a": 8.49}, "sites": [["Sr", "8c", 0.25, 0.25, 0.25], ["Y", "4a", 0, 0, 0], ["Bi", "4b", 0.5, 0.5, 0.5], ["O", "24e", 0.2569, 0, 0]], "relaxed_in": "r²SCAN", "starting_structure": "a calculated one from the Materials Project"}, "values": {"band_gap_eV": 4.06, "gap_type": "direct", "valence_top_at": "Γ", "conduction_bottom_at": "Γ", "least_direct_gap_eV": 4.06, "band_gap_with_spin_orbit_eV": 4.09, "least_direct_gap_with_spin_orbit_eV": 4.09}, "ground_state": {"method": "r²SCAN", "program": "dft", "energy_above_hull_meV_per_atom": 93, "band_gap_eV": 3.09, "band_gap_with_spin_orbit_eV": 3.11, "magnetic_order": "none"}, "notes_on_the_results": {"notes": ["The remaining notes are on the crystal's structure and ground state.", "The crystal lies 93 meV per atom above another structure of this formula, one built by analogy with a form of Sr₂DyBiO₆, in space group P2_1/c."]}, "run_times": {"this_property": ["HSE06 single point with band energies (10 atoms, 3×3×3 k-mesh, bands at 3 k-points): 8 s on 16 vCPUs (Intel Xeon).", "HSE06 single point (10 atoms, 3×3×3 k-mesh): 8 s on 16 vCPUs (Intel Xeon).", "HSE06+SOC single point (10 atoms, 3×3×3 k-mesh): 42 s on 16 vCPUs (Intel Xeon).", "Together these used 15 vCPU-minutes."]}}